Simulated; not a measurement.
{"formula": "Ta3Ru4Zn", "space_group": "Pmmm", "property": "orbital make-up of the electronic states", "method": {"name": "r²SCAN, with Löwdin's projections of the states", "program": "our DFT code", "known_error": "In our tests on 61 crystals, our DFT code and VASP agreed within 0.05 eV on a centre and 1 point on a share nine times in ten, but another choice of orbitals often changes a share by 10 to 60% of itself, and typically moves a centre by 0.1 eV, or by 0.3 for an early metal's d and 0.7 for a metal's p."}, "notes": ["Our DFT code projects the states on free atoms' orbitals, made orthogonal by Löwdin's method, and our own script averages over energy, so counts and shares are approximate.", "A shell's centre is the mean energy of the middle 80% of its filled states, over all its element's atoms, and its marks are the means around their 10% and 90% points. Its count includes its share of the bonds, so a formally empty shell has one too.", "In our tests against measurement (in arXiv:1505.05245 and arXiv:2007.11150), r²SCAN put the d states of Zn and Cd 1.6 to 3.2 eV too high.", "Energies are from the Fermi level, and states are counted down to −12 eV, or −17 for Ta 5d and Zn 3d. A shell may have gaps between its marks, so its centre is a mean and needn't be a level. Weight in a distant band can pull a mark far out, and the centre too.", "Densities of states are of both spins, and are converged to about 5%, except beside narrow peaks and in dips. Those at the Fermi level are averaged over about 0.1 eV, so beside a steep edge they take in its tail.", "The rest of the states lies in shells that aren't named, such as most elements' outer s, or in no orbital, as between the atoms. Most metals' empty p shells aren't projected on, so their neighbours' counts and shares take in part of that weight.", "These states are calculated without spin–orbit coupling, which would split Ta 5d."], "caution": "The crystal's structure or ground state is in some doubt; see the notes after the results.", "structure": {"cell": {"a": 3.178, "b": 4.364, "c": 8.725}, "sites": [["Ta", "1a", 0, 0, 0], ["Ta", "2r", 0, 0.5, 0.2614], ["Ru", "1f", 0.5, 0.5, 0], ["Ru", "1h", 0.5, 0.5, 0.5], ["Ru", "2s", 0.5, 0, 0.2475], ["Zn", "1c", 0, 0, 0.5]], "relaxed_in": "r²SCAN", "starting_structure": "a calculated one from the Alexandria database"}, "values": {"filled_shells": {"Ta 5d": {"electrons_per_atom": 3.8, "centre_eV": -3.89, "lower_mark_eV": -5.9, "upper_mark_eV": -1.4}, "Ru 4d": {"electrons_per_atom": 7.4, "centre_eV": -3.51, "lower_mark_eV": -5.6, "upper_mark_eV": -1.6}, "Zn 3d": {"electrons_per_atom": 10.0, "centre_eV": -7.5, "lower_mark_eV": -7.7, "upper_mark_eV": -6.7}}, "states_at_the_fermi_level_per_eV_per_atom": 0.36, "mean_states_per_eV_per_atom_in_ranges_from_the_fermi_level": {"−1.5 to 0 eV": 0.37, "−0.3 to 0 eV": 0.28, "0 to 0.3 eV": 0.69, "0 to 1.5 eV": 1.19}, "shares_at_the_fermi_level_percent": {"Ru 4d": 51, "Ta 5d": 43, "the rest": 6}, "states_at_the_fermi_level_per_eV_per_atom_of_its_element": {"Ta 5d": 0.41, "Ru 4d": 0.36, "Zn 3d": 0.006}}, "ground_state": {"method": "r²SCAN", "program": "our DFT code", "energy_above_hull_meV_per_atom": 34, "magnetic_order": "ferromagnetic", "kind_of_order_is_decided_in_this_method": false}, "notes_on_the_results": {"notes": ["Within 1.5 eV of the Fermi level the density of states, per eV and atom and averaged over about 0.1 eV, is highest (1.46) at +1.15 eV. Within 1.5 eV of the Fermi level it is lowest (0.22) at −0.65 eV.", "The remaining notes are on the crystal's structure and ground state.", "The crystal lies 34 meV per atom above another structure of this formula, one built by analogy with a form of Ru₄ZnSi₃, in space group P4/mmm.", "The magnetic order is undecided, since the lowest states are too close to rank with confidence. DFT often gives a metal weak moments that the real one lacks, so this one's may not be real.", "The moments vanish in a run with spin–orbit coupling, so the magnetic order that is given may exist only without it."]}, "run_times": {"this_property": ["Our DFT code, r²SCAN single point with density of states (8 atoms, 352 k-points, 2,520-point k-mesh for the density of states, spin-polarised): 2.7 min on 16 vCPUs (Intel Xeon)."]}}